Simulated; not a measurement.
{"formula": "ZrFeSi", "space_group": "P4/nmm", "property": "magnetocrystalline anisotropy and orbital moments", "method": {"name": "r²SCAN with spin–orbit coupling, in the projected form, by second variation, summed by tetrahedra", "program": "dft", "known_error": "On 20 ferromagnetic metals in our tests, given their measured structures and orders, it had the measured easy direction for 16 and the anisotropy constant within a factor of two for 10, but another order can reverse its sign. r²SCAN has no unique form for spins that can tilt. On 60 random magnets with small cells, in the DFT code but with smearing, older PAW data and coarser k-meshes, the spin–orbit part in its multicollinear form, which we trust less, differed from the projected form's by a median of 21%, and had the other sign for 6. In the projected form, second variation came within 10% of self-consistent runs for 56 of the 58 of those that had both."}, "notes": ["These values belong to the calculated collinear order, which may well not be the real one, and another order would have others.", "The anisotropy is for 0 K, and includes the dipolar energy. We haven't tested the orbital moments against measurements.", "The remaining notes are on the crystal's structure and ground state.", "r²SCAN puts the magnetic metals Cr, Fe and Co too low in energy beside many of their compounds, so one that has been made can seem unstable, most of all where that element is among its competing phases.", "r²SCAN can give a metal moments that are too large, or that the real one lacks, and can choose the wrong order."], "caution": "The crystal's structure or ground state is in some doubt; see the notes after the results.", "structure": {"origin_choice": 2, "cell": {"a": 3.706, "c": 6.827}, "sites": [["Zr", "2c", 0.25, 0.25, 0.3485], ["Fe", "2a", 0.75, 0.25, 0], ["Si", "2c", 0.25, 0.25, 0.7639]], "relaxed_in": "r²SCAN", "starting_structure": "a calculated one from the Alexandria database"}, "values": {"anisotropy_constant_MJ_per_m3": -0.73, "anisotropy_energy_meV_per_magnetic_atom": -0.21, "easy_plane_at_right_angles_to": "c", "direction_is_clear_of_the_k_point_error": true, "field_that_turns_it_out_of_the_plane_T": 3.1, "spin_magnetisation_T": 0.59, "orbital_moments_μB": {"spins along c": {"Zr": -0.006, "Fe": 0.058}, "spins along a": {"Zr": -0.018, "Fe": 0.067}}}, "ground_state": {"method": "r²SCAN", "program": "dft", "energy_above_hull_meV_per_atom": 5, "magnetic_order": "ferromagnetic"}, "notes_on_the_results": {"notes": ["Spin–orbit coupling is added to the collinear state by second variation. In r²SCAN the spin moments within atomic spheres are Zr −0.06, Fe 2.58 μB.", "The spins lie in the plane at right angles to c. Along c they cost 0.214 meV per magnetic atom more, so K = −0.73 MJ/m³, to within about 0.01 from the k-points and how they are summed.", "In meV per magnetic atom, the energy along a less that along c is made of −0.137 from spin–orbit coupling in second variation with smearing, +0.003 from removing the smearing and −0.081 from the dipolar fields between the atoms (without a sample's shape). Half the change in each element's spin–orbit energy is Zr −0.032, Fe −0.096, Si −0.005. That splits what two elements cause together equally between them, and would add up to the first part if second order were exact.", "Orbital moments are means over a site's atoms, projected on orthogonalised (Löwdin) atomic orbitals, in second variation, and positive where parallel to the atom's spin.", "As a magnet it has no easy axis, and so no magnetic hardness.", "The dipolar part is summed over the spin density of the run without spin–orbit coupling. It leaves out each atom's field on itself, taking an atom to be all the points that lie nearest to it. With touching spheres as the atoms, it would be −0.080 meV per magnetic atom, in place of −0.081.", "In its projected form, r²SCAN sees the spin density only along the direction that is being tested, so a tilt of the spins away from that direction has no exchange field.", "The finest k-mesh has 3,456 points. The directions' energies are summed on it by tetrahedra, which have no smearing but converge more slowly with the k-mesh. The density, the spin and orbital moments and the elements' shares have a Gaussian smearing of 0.1 eV. The PAW data and the cutoff, of 561 eV, are the defaults of the DFT code.", "The remaining notes are on the crystal's structure and ground state.", "The crystal lies 5 meV per atom above another structure of this formula, one from the Materials Project in space group Pnma."]}, "run_times": {"this_property": ["r²SCAN single point (6 atoms, 432 k-points, spin-polarised): 21 s on 4 vCPUs (Intel Xeon).", "NumPy and SciPy, dipolar sum over the spin density: 4 s on 4 vCPUs (Intel Xeon).", "r²SCAN single point with force-theorem magnetic anisotropy, continued from the converged state (6 atoms, 432 k-points, 3,456-point k-mesh for the non-self-consistent bands, spin-polarised): 3.0 min on 4 vCPUs (Intel Xeon).", "Together these used 14 vCPU-minutes."]}}